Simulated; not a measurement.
{"formula": "Cr(BF4)2", "space_group": "C2/m", "property": "magnetic ground state among collinear orders", "method": {"name": "r²SCAN+U+rVV10 (U = 1 eV on Cr)", "program": "dft", "known_error": "On oxides and halides with a U in our tests, it told rightly whether a magnet has a net moment or is an antiferromagnet in 158 of 184, missed measured ordered moments by 0.3 μB on average, and gave an order to 10 of 11 that really have none. Its competing phases and elements may have used any of our builds. Put on one zero, their energies agreed within 0.13 meV per atom in nine of ten, but about one magnetic run in fifty ended in another state."}, "notes": ["The moments are spins alone, and a site's is that within a sphere whose radius is about 0.4 of its atom's shortest bond.", "In our tests on five chlorides and bromides, the gap in r²SCAN with a U was up to 1.5 eV too narrow. We have tested no fluoride, whose gap may be several eV too narrow."], "caution": "Some of these results are doubtful; see the notes after them.", "structure": {"cell": {"a": 9.531, "b": 5.623, "c": 4.85, "beta": 106.05}, "sites": [["Cr", "2a", 0, 0, 0], ["B", "4i", 0.1995, 0, 0.6711], ["F", "4i", 0.1605, 0, 0.3599], ["F", "4i", 0.3466, 0, 0.77], ["F", "8j", 0.1321, 0.1974, 0.76]], "relaxed_in": "r²SCAN+U+rVV10 (U = 1 eV on Cr)", "starting_structure": "a calculated one from the Alexandria database"}, "values": {"magnetic_order": "antiferromagnetic", "kind_of_order_is_decided_in_this_method": false, "net_moment_μB_per_formula_unit": 0.0, "site_moments_μB": {"Cr": [3.16, -3.16]}, "list_of_orders": [{"order": "the ground state's order (spins opposed in all of the Cr–Cr pairs at 4.85 Å and all at 5.53 Å)", "energy_meV_per_magnetic_atom": -0.4}, {"order": "spins opposed in all of the Cr–Cr pairs at 4.85 Å and half at 5.53 Å", "energy_meV_per_magnetic_atom": -0.4}, {"order": "spins opposed in all of the Cr–Cr pairs at 4.85 Å and none at 5.53 Å", "energy_meV_per_magnetic_atom": -0.4}, {"order": "spins opposed in none of the Cr–Cr pairs at 4.85 Å and all at 5.53 Å", "energy_meV_per_magnetic_atom": 0.0}, {"order": "parallel spins", "energy_meV_per_magnetic_atom": 0}]}, "ground_state": {"method": "r²SCAN+U+rVV10", "program": "dft", "energy_above_hull_meV_per_atom": 38}, "notes_on_the_results": {"notes": ["By their coarse meshes of k-points, the list's energies can be several meV off.", "The lowest orders that were compared lie within 1 meV per magnetic atom of each other, so in this method the crystal would order only below about 10 K, if at all, unless other pairs of spins couple more strongly.", "The crystal lies 38 meV per atom above another structure of this formula, one from our own calculations in space group C2/m too but with its atoms arranged differently.", "The magnetic order is undecided, since the lowest states are too close to rank with confidence. One of them has a net moment of 4.0 μB per formula unit, and the values are for another. Spins are opposed in all of the Cr–Cr pairs at 4.85 Å and in all at 5.53 Å.", "This is the lowest state found from ten collinear starts. The list's distances and energies, per Cr, are from rougher runs with fewer k-points, on the structure relaxed from parallel spins. With the full k-points, and relaxed only where that promised a gain, this state lies 0.4 meV per Cr below parallel spins. Relaxing this order promised next to no gain, so its structure is the one to which the parallel start relaxed. The gap depends on the order: in r²SCAN+U+rVV10 and on the same k-points, another state, with a net moment of 4.0 μB per formula unit, has a gap that is 0.05 eV narrower. The list leaves out further states, from 0.0 up.", "The electrons with a U may settle in several states, and this is the lowest that a search found in this cell."]}}